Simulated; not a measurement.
{"formula": "Co7NiSi16", "space_group": "Fm-3m", "property": "shifts of the vibrations at Γ with pressure", "method": {"name": "harmonic modes at Γ, from force constants by perturbation theory in r²SCAN, in cells with 2% less and more volume, with the shape and atoms relaxed", "program": "The DFT code, with our own scripts for the modes and their slopes", "known_error": "In our only test on a metal, Sb, the slope was nearly twice the measured one, while in 14 insulators without moments, half of 62 measured slopes, all under 10 cm⁻¹ per GPa, were met within 0.4."}, "notes": ["A Grüneisen parameter is −d ln ν/d ln V, and a slope is that times the frequency over the bulk modulus, both at zero pressure and 0 K.", "In our tests, two codes' Grüneisen parameters differed by up to 0.15 for lines above 170 cm⁻¹, and mostly by up to 0.4 for those from 90 to 150, and none under 90 was compared. For a line near 90 cm⁻¹ that pressure softens fast, they were −5.9 and −4.4.", "The k-points can move a metal's low modes far: in our tests a denser mesh raised one by half in one metal, and made a large imaginary one real in another."], "caution": "Some of these results are doubtful; see the notes after them.", "structure": {"cell": {"a": 10.639}, "sites": [["Co", "4a", 0, 0, 0], ["Co", "24d", 0, 0.25, 0.25], ["Ni", "4b", 0.5, 0.5, 0.5], ["Si", "32f", 0.1248, 0.1248, 0.1248], ["Si", "32f", 0.3737, 0.3737, 0.3737]], "relaxed_in": "r²SCAN", "starting_structure": "an ordered model of a disordered alloy, made by putting other elements into a structure from the Materials Project or the Crystallography Open Database and relaxing it with the learned potential PET-OMat"}, "values": {"highest_mode_slope_cm-1_per_GPa": 4.0, "highest_mode_gruneisen_parameter": 1.96, "least_gruneisen_parameter_of_modes_from_50_cm-1": 1.2, "modes": [{"frequency_cm-1": 121, "symmetry": "T2u", "allowed_in": "neither Raman nor infrared", "gruneisen_parameter": 1.6, "slope_cm-1_per_GPa": 1.0, "kinetic_energy_and_motion": "Co 65%, Si 35%"}, {"frequency_cm-1": 129, "symmetry": "T1u", "allowed_in": "infrared", "gruneisen_parameter": 1.3, "slope_cm-1_per_GPa": 0.9, "kinetic_energy_and_motion": "Co 41%, Si 33%, Ni 26%"}, {"frequency_cm-1": 135, "symmetry": "Eu", "allowed_in": "neither Raman nor infrared", "gruneisen_parameter": 1.2, "slope_cm-1_per_GPa": 0.8, "kinetic_energy_and_motion": "Co 66%, Si 34%"}, {"frequency_cm-1": 198, "symmetry": "T1u", "allowed_in": "infrared", "gruneisen_parameter": 1.38, "slope_cm-1_per_GPa": 1.4, "kinetic_energy_and_motion": "Co 56%, Ni 23%, Si 21%"}, {"frequency_cm-1": 202, "symmetry": "T2u", "allowed_in": "neither Raman nor infrared", "gruneisen_parameter": 1.4, "slope_cm-1_per_GPa": 1.4, "kinetic_energy_and_motion": "Co 79%, Si 21%"}, {"frequency_cm-1": 274, "symmetry": "A2u", "allowed_in": "neither Raman nor infrared", "gruneisen_parameter": 1.55, "slope_cm-1_per_GPa": 2.2, "kinetic_energy_and_motion": "Si 100%"}, {"frequency_cm-1": 279, "symmetry": "T2g", "allowed_in": "Raman", "gruneisen_parameter": 1.61, "slope_cm-1_per_GPa": 2.3, "kinetic_energy_and_motion": "Si 100%"}, {"frequency_cm-1": 279, "symmetry": "Eu", "allowed_in": "neither Raman nor infrared", "gruneisen_parameter": 1.51, "slope_cm-1_per_GPa": 2.2, "kinetic_energy_and_motion": "Si 100%"}, {"frequency_cm-1": 285, "symmetry": "T1g", "allowed_in": "neither Raman nor infrared", "gruneisen_parameter": 1.51, "slope_cm-1_per_GPa": 2.2, "kinetic_energy_and_motion": "Si 100%"}, {"frequency_cm-1": 295, "symmetry": "T1u", "allowed_in": "infrared", "gruneisen_parameter": 1.7, "slope_cm-1_per_GPa": 2.6, "kinetic_energy_and_motion": "Co 81%, Ni 18%"}, {"frequency_cm-1": 314, "symmetry": "T1u", "allowed_in": "infrared", "gruneisen_parameter": 1.42, "slope_cm-1_per_GPa": 2.3, "kinetic_energy_and_motion": "Co 82%"}, {"frequency_cm-1": 317, "symmetry": "T2g", "allowed_in": "Raman", "gruneisen_parameter": 1.87, "slope_cm-1_per_GPa": 3.0, "kinetic_energy_and_motion": "Si 100%"}, {"frequency_cm-1": 319, "symmetry": "Eg", "allowed_in": "Raman", "gruneisen_parameter": 1.84, "slope_cm-1_per_GPa": 3.0, "kinetic_energy_and_motion": "Si 100%"}, {"frequency_cm-1": 327, "symmetry": "A2u", "allowed_in": "neither Raman nor infrared", "gruneisen_parameter": 1.41, "slope_cm-1_per_GPa": 2.4, "kinetic_energy_and_motion": "Co 97%"}, {"frequency_cm-1": 327, "symmetry": "T1g", "allowed_in": "neither Raman nor infrared", "gruneisen_parameter": 1.78, "slope_cm-1_per_GPa": 3.0, "kinetic_energy_and_motion": "Si 100%"}, {"frequency_cm-1": 342, "symmetry": "T2g", "allowed_in": "Raman", "gruneisen_parameter": 2.01, "slope_cm-1_per_GPa": 3.5, "kinetic_energy_and_motion": "Si 100%"}, {"frequency_cm-1": 346, "symmetry": "T1u", "allowed_in": "infrared", "gruneisen_parameter": 1.89, "slope_cm-1_per_GPa": 3.4, "kinetic_energy_and_motion": "Si 63%, Co 31%; stretches Co–Si"}, {"frequency_cm-1": 356, "symmetry": "A2u", "allowed_in": "neither Raman nor infrared", "gruneisen_parameter": 1.77, "slope_cm-1_per_GPa": 3.2, "kinetic_energy_and_motion": "Si 97%"}, {"frequency_cm-1": 356, "symmetry": "T1u", "allowed_in": "infrared", "gruneisen_parameter": 1.9, "slope_cm-1_per_GPa": 3.5, "kinetic_energy_and_motion": "Si 82%, Co 18%; stretches Co–Si"}, {"frequency_cm-1": 358, "symmetry": "A1g", "allowed_in": "Raman", "gruneisen_parameter": 1.65, "slope_cm-1_per_GPa": 3.0, "kinetic_energy_and_motion": "Si 100%"}, {"frequency_cm-1": 366, "symmetry": "T1u", "allowed_in": "infrared", "gruneisen_parameter": 2.0, "slope_cm-1_per_GPa": 3.8, "kinetic_energy_and_motion": "Si 67%, Co 26%; stretches Co–Si"}, {"frequency_cm-1": 369, "symmetry": "T2g", "allowed_in": "Raman", "gruneisen_parameter": 1.51, "slope_cm-1_per_GPa": 2.9, "kinetic_energy_and_motion": "Si 100%"}, {"frequency_cm-1": 372, "symmetry": "T2u", "allowed_in": "neither Raman nor infrared", "gruneisen_parameter": 1.95, "slope_cm-1_per_GPa": 3.7, "kinetic_energy_and_motion": "Si 66%, Co 34%; stretches Co–Si"}, {"frequency_cm-1": 376, "symmetry": "Eu", "allowed_in": "neither Raman nor infrared", "gruneisen_parameter": 1.93, "slope_cm-1_per_GPa": 3.7, "kinetic_energy_and_motion": "Si 66%, Co 34%; stretches Co–Si"}, {"frequency_cm-1": 393, "symmetry": "T1u", "allowed_in": "infrared", "gruneisen_parameter": 2.13, "slope_cm-1_per_GPa": 4.3, "kinetic_energy_and_motion": "Si 78%, Co 20%; stretches Co–Si"}, {"frequency_cm-1": 395, "symmetry": "A1g", "allowed_in": "Raman", "gruneisen_parameter": 1.88, "slope_cm-1_per_GPa": 3.8, "kinetic_energy_and_motion": "Si 100%"}, {"frequency_cm-1": 396, "symmetry": "T2u", "allowed_in": "neither Raman nor infrared", "gruneisen_parameter": 2.09, "slope_cm-1_per_GPa": 4.2, "kinetic_energy_and_motion": "Si 78%, Co 22%; stretches Co–Si"}, {"frequency_cm-1": 398, "symmetry": "Eg", "allowed_in": "Raman", "gruneisen_parameter": 1.96, "slope_cm-1_per_GPa": 4.0, "kinetic_energy_and_motion": "Si 100%"}], "bulk_modulus_GPa": 195}, "ground_state": {"method": "r²SCAN", "program": "dft", "energy_above_hull_meV_per_atom": 0, "magnetic_order": "none"}, "notes_on_the_results": {"notes": ["If it's really a metal, free electrons largely hide the infrared lines.", "A separate calculation of its harmonic spectrum, by frozen waves, found no imaginary mode at its own wavevectors."]}, "run_times": {"this_property": ["r²SCAN relaxation in a fixed cell, 3 runs (24 atoms, 7×7×7 k-mesh): from 10 s (2 steps) to 16 s (3 steps) on 16 vCPUs (AMD EPYC), summing to 39 s.", "r²SCAN DFPT Γ-point phonons with their ground state, 3 runs (24 atoms, 7×7×7 k-mesh): 39 to 47 min each on 16 vCPUs (AMD EPYC), summing to 2.2 h.", "Together these used 35 vCPU-hours."]}}